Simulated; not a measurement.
{"formula": "Sb2Te3", "space_group": "R-3m", "property": "a dopant's or impurity's charge states, levels and formation energy", "of": {"defect": "P on Sb's site"}, "series": ["Guests on Sb's site in Sb2Te3 (R-3m)", "P on Sb's site in different crystals"], "results": {"r²SCAN+rVV10": {"method": {"name": "r²SCAN+rVV10 supercell at one k-point, searched from several starting structures in PBEsol, corrected for its size, and set against HSE06's band edges, with the energies of the states that are stable or nearly so from a larger supercell of 95 atoms at four k-points", "program": "VASP 6.6.1 for the supercells and the alignment of the band edges, and our DFT code for the host's permittivities, gap in HSE06 and competing phases, with our own scripts for the search, the relaxations and the size correction", "known_error": "As it's run here, against 16 measured levels of s and p elements on a site (12 in Si or Ge), this method was 0.09 eV off on average, or 7% of the gap (34% at worst), where guessing mid-gap is 31% off. That passed our mark. It gave no value for 2 more. For impurities of all sorts it missed our pass mark in Ge, since it lacked over a fifth of the levels and it often mistook the change from one guest to another: 29 levels were 24% of the gap off on average, and mostly too high. The tests of the method as it's run here weren't blind: the calculation, and our rules for which values count, were refined after results on those cases had been seen, though nothing was fitted to them. Formation energies were checked only for 8 interstitial 3d metals in Si, and were 0.43 eV (16%) from measured ones on average, and mostly too low.", "formation_energies": "They are VASP's, all lowered by 0.01 eV, which is our DFT code's difference from it on single points at a charge of 0, each with its own elements. That is because VASP's PAW files here are lighter."}, "values": {"host_band_gap_in_HSE06_eV": 0.43, "stable_charges": [0], "transition_levels": [], "formation_energy_with_fermi_level_at_valence_band_top_eV": {"0": 0.61}, "formation_energy_with_fermi_level_in_mid_gap_eV": 0.61, "growth_for_these_energies": {"favours_the_defect": "most", "chemical_potentials_from_elements_at_0_K_eV": {"P": 0.0, "Sb": -0.33}, "in_equilibrium_with": ["elemental P", "elemental Te"]}}, "bader_charges": {"method": "Bader's partition of r²SCAN+rVV10's density in our DFT code, on VASP's structures and spins, in units of e. They are usually much smaller than formal charges.", "by_the_cell's_charge": {"0": {"guest": -0.03, "atom_that_it_replaces": 0.59, "nearest_neighbours": [{"element": "Te", "count": 5, "mean_charge": -0.28, "in_the_perfect_crystal": -0.41}]}}}, "second_code": {"method": "Our DFT code repeated the stable states in r²SCAN+rVV10 as single points on VASP's structures and spins, with its own PAW files and its own energies of the elements. It then searched each for a lower electronic state, with the spin free and the atoms held. The structures, the band edges, any change in a larger supercell and any hydrogen-like estimate are taken from the first calculation, so those aren't checked.", "formation_energy_from_the_elements_in_mid_gap": {"VASP_eV": 0.95, "dft_eV": 0.94, "difference_as_percent": -1.3}, "search_by_charge": {"0": "It found no state more than 0.05 eV lower."}}}, "HSE06": {"method": {"name": "HSE06 supercell at one k-point, with the atoms relaxed from where r²SCAN+rVV10 left them after a search in PBEsol, and also from where the other hybrid did, and corrected for its size, with r²SCAN+rVV10's changes of energy in a larger supercell of 95 atoms at four k-points", "program": "Our DFT code, after the semilocal runs in VASP 6.6.1, with our own scripts for the search, the relaxations and the size correction", "known_error": "As it's run here, against 18 measured levels of s and p elements on a site (13 in Si or Ge), this method was 0.08 eV off on average, or 9% of the gap (36% at worst), and mostly too high, where guessing mid-gap is 32% off. That passed our mark. For impurities of all sorts it missed our pass mark in Ge, since it lacked over a fifth of the levels and it often mistook the change from one guest to another: 30 levels were 24% of the gap off on average, and mostly too high. The tests of the method as it's run here weren't blind: the calculation, and our rules for which values count, were refined after results on those cases had been seen, though nothing was fitted to them."}, "values": {"host_band_gap_eV": 0.47, "stable_charges": [0], "transition_levels": []}}, "DD-RSH-CAM": {"method": {"name": "DD-RSH-CAM supercell at one k-point, with the atoms relaxed from where r²SCAN+rVV10 left them after a search in PBEsol, and also from where the other hybrid did, and corrected for its size, with r²SCAN+rVV10's changes of energy in a larger supercell of 95 atoms at four k-points", "program": "Our DFT code, after the semilocal runs in VASP 6.6.1, with our own scripts for the search, the relaxations and the size correction", "known_error": "As it's run here, against 16 measured levels of s and p elements on a site (13 in Si or Ge), this method was 0.10 eV off on average, or 10% of the gap (42% at worst), and mostly too high, where guessing mid-gap is 31% off. That passed our mark. It gave no value for 2 more. For impurities of all sorts it missed our pass mark in Ge, since it lacked over a fifth of the levels and it often mistook the change from one guest to another: 30 levels were 23% of the gap off on average, and mostly too high. The tests of the method as it's run here weren't blind: the calculation, and our rules for which values count, were refined after results on those cases had been seen, though nothing was fitted to them."}, "values": {"host_band_gap_eV": 0.28, "stable_charges": [0], "transition_levels": []}}}, "agreement": "The functionals r²SCAN+rVV10, HSE06 and DD-RSH-CAM agree that this defect stays neutral, with no donor or acceptor level. These results aren't independent: the hybrids start from r²SCAN+rVV10's structures and spins, or from each other's, and try no other charge, and r²SCAN+rVV10 takes HSE06's band edges.", "formation_energy_from_the_elements_in_mid_gap": {"about": "The guest comes from its element at 0 K, and any atom that it replaces returns to its own, so no compound limits their chemical potentials. The Fermi level is in the middle of HSE06's gap, and each method has its own lowest charge there. The elements have r²SCAN's structures and magnetic orders in each method, but for weak moments and moves worth under 0.05 eV, and any change that r²SCAN found in a larger supercell is added in each. Unless it's noted otherwise, the r²SCAN and rev-vdW-DF2 values are VASP's, shifted by our DFT code's difference from it on single points in r²SCAN. The HSE06 value comes from the same code and supercells as its levels, with no dispersion forces. The rev-vdW-DF2 value comes from single points in VASP on r²SCAN's structures and spins, at each charge within 0.5 eV of the lowest in r²SCAN. HSE06's and rev-vdW-DF2's formation energies haven't been checked against measurements.", "r²SCAN+rVV10": {"program": "VASP, shifted towards our DFT code", "charge": 0, "energy_eV": 0.94}, "HSE06": {"program": "our DFT code", "charge": 0, "energy_eV": 0.88, "by_charge_with_fermi_level_at_valence_band_top_eV": {"0": 0.88}}, "rev-vdW-DF2": {"program": "VASP, shifted towards our DFT code", "charge": 0, "energy_eV": 0.78}, "agreement": {"on_the_sign": "they agree", "spread_eV": 0.16, "spread_as_percent_of_the_mean_size": 18}}, "explaining_quantities": {"about": "These are for the first supercell, and the charges that came out stable, except those whose energy is only an estimate. Each functional relaxes from the last one's structure, and stops once it's predicted to gain under 8 meV more (16 in r²SCAN, after its first step), so distances may be a few hundredths of an Å off its own minimum, or still the last one's. One k-point can split bonds that should be equal, by as much as 6% for a soft centre in a narrow gap, and so a splitting of that size doesn't show a real distortion. A guest's move off its site may be false too. Orbitals are Kohn–Sham ones at the supercell's one k-point, which misses the band edges, and count from that functional's own valence-band top with no correction for the cell's charge, so they aren't transition levels. The nearest atoms needn't all be bonded.", "host_band_edges_on_r²SCAN+rVV10's_structure_with_the_mean_potentials_aligned": {"r²SCAN+rVV10": {"valence_band_top_eV": 0.0, "conduction_band_bottom_eV": 0.26}, "HSE06": {"valence_band_top_eV": -0.16, "conduction_band_bottom_eV": 0.27}}, "host_static_permittivity_in_r²SCAN_principal_values": [32.1, 232.4, 232.4], "r²SCAN+rVV10": {"moments_and_shares": "within VASP's atomic spheres", "nearest_atoms_of_the_replaced_atom_Å": {"Te": [2.98, 3.01, 3.02, 3.16, 3.17, 3.17]}, "by_charge": {"0": {"nearest_atoms_Å": {"Te": [2.63, 2.66, 2.67, 3.16, 3.2, 3.21]}, "guest_off_its_site_Å": 0.13, "largest_move_of_a_host_atom_Å": 0.32, "the_cell's_moment_μB": 0, "highest_filled_orbital": {"eV": -0.32, "percent_on_the_guest": 1}, "lowest_empty_orbital": {"eV": 0.29, "percent_on_the_guest": 4}}}}, "HSE06": {"moments_and_shares": "Hirshfeld's and Voronoi's, in our DFT code", "nearest_atoms_of_the_replaced_atom_Å": {"Te": [2.97, 3.0, 3.0, 3.15, 3.16, 3.16]}, "by_charge": {"0": {"nearest_atoms_Å": {"Te": [2.55, 2.56, 2.57, 3.38, 3.42, 3.43]}, "guest_off_its_site_Å": 0.4, "largest_move_of_a_host_atom_Å": 0.26, "the_cell's_moment_μB": 0, "highest_filled_orbital": {"eV": -0.29, "percent_on_the_guest": 2}, "lowest_empty_orbital": {"eV": 0.59, "percent_on_the_guest": 3}}}}, "DD-RSH-CAM": {"moments_and_shares": "Hirshfeld's and Voronoi's, in our DFT code", "nearest_atoms_of_the_replaced_atom_Å": {"Te": [2.97, 3.0, 3.01, 3.16, 3.17, 3.17]}, "by_charge": {"0": {"nearest_atoms_Å": {"Te": [2.6, 2.63, 2.64, 3.17, 3.21, 3.23]}, "guest_off_its_site_Å": 0.15, "largest_move_of_a_host_atom_Å": 0.34, "the_cell's_moment_μB": 0, "highest_filled_orbital": {"eV": -0.33, "percent_on_the_guest": 1}, "lowest_empty_orbital": {"eV": 0.38, "percent_on_the_guest": 4}}}}}, "structure": {"host": {"relaxed_in": "r²SCAN+rVV10", "relaxed_by": "our DFT code", "cell": {"a": 4.286, "c": 30.922}, "sites": [["Sb", "6c", 0, 0, 0.3973], ["Te", "3a", 0, 0, 0], ["Te", "6c", 0, 0, 0.2145]], "starting_structure": "a measured one from the Crystallography Open Database"}, "defect_in_r²SCAN+rVV10": {"supercell_vectors_Å": [[10.716, -3.712, 0.0], [-4.286, 2.475, -10.307], [0.0, 14.849, 0.0]], "the_16_nearest_atoms_from_the_guest_by_charge_Å": {"0": [["Te", 1.91, -1.08, 1.44], ["Te", -1.96, -1.07, 1.44], ["Te", -0.02, 2.26, 1.42], ["Te", 0.02, -2.36, -2.1], ["Te", 2.08, 1.25, -2.08], ["Te", -2.09, 1.25, -2.09], ["Sb", -2.07, -3.66, -0.21], ["Sb", 2.11, -3.68, -0.19], ["Sb", 4.25, 0.08, -0.18], ["Sb", -4.26, 0.08, -0.18], ["Sb", -2.15, 3.69, -0.18], ["Sb", 2.16, 3.71, -0.18], ["Sb", -2.15, -1.2, -4.12], ["Sb", 0.0, 2.54, -4.08], ["Sb", 2.17, -1.18, -4.14], ["Te", -0.01, -4.88, 1.57]]}}}, "notes": {"on all the methods": ["Charges from +2 to −2 were calculated, in a supercell of 50 atoms whose images lie 11.3 Å apart. There, at one mean-value k-point, away from Γ, VASP relaxed 29 defect structures with PBEsol, and then, with r²SCAN+rVV10, the best at each charge that the defect held. A relaxation stops, often at its first step in the second functional, once it is predicted to gain under 4 meV more in the first or 8 meV in the second (16 after its first step), and that gain is counted. One that runs out of steps may have up to 50 meV left. The size correction (after Kumagai and Oba) uses a static permittivity of 32 to over 200 by axis. Across a direct gap of only 0.29 eV that permittivity may be too large, and so the correction too small. It may also be unconverged. Of the structures in PBEsol, 4 began from random distortions, at a charge of 0. Where PBEsol left other forms near the best there, the lowest few were relaxed in r²SCAN+rVV10 too. That stage found no clearly lower state that is counted.", "An electron that might trap itself beside it wasn't sought.", "Only the nearest neighbours are listed, so longer bonds may be left out.", "Every value leaves out spin–orbit coupling, which in r²SCAN+rVV10 narrows the host's gap by 0.16 eV (59%).", "The host was relaxed with its symmetry kept. On a coarser k-mesh that both codes took, VASP's gap with the supercell's PAW files differs from our DFT code's in HSE06 by −0.080 eV (−18.4%), and in DD-RSH-CAM by −0.078 eV (−27.9%). The conduction-band bottom is set by our DFT code's gap, so depths below it from VASP's cells would change by as much against VASP's own.", "DD-RSH-CAM's share of exact exchange comes from the electronic permittivity in r²SCAN, and wasn't made self-consistent. Fitted to the screening in the random-phase approximation on r²SCAN's bands, its inverse range is 1.18 Å⁻¹.", "Spin–orbit coupling closes the host's gap in r²SCAN, or nearly does, and may invert its bands, so that gap's change may understate how far the edges move.", "The search can still miss a lower structure. In 91 settled defects of a random sample, twelve further random starting structures at each charge that they held lowered the least energy at some Fermi level by over 0.1 eV in 11, in r²SCAN's first supercell. The median of those falls was 0.4 eV (17% of the gap), and the largest 1.9 eV. Counting unstable charges too, 27 of 424 states fell by over 0.1 eV. This record's values include no such further random structures.", "To scale any error here, 0.1 eV is 23% of this crystal's gap in HSE06. The tests and other runs of ours that the methods' notes cite mostly used earlier builds of the programs."], "on r²SCAN+rVV10": ["Aligned by the mean electrostatic potential, HSE06's valence-band top lies 0.16 eV below r²SCAN+rVV10's, and its conduction-band bottom 0.02 eV above r²SCAN+rVV10's, whose gap is 0.26 eV with the supercell's settings. Unless it is said below, a deep level stays put while those edges move, so its depth changes by that edge's shift.", "With r²SCAN+rVV10, VASP also relaxed the states that are stable or nearly so in a larger supercell, of 95 atoms whose images lie 14.9 Å apart, and corrected them likewise. That changed their energies by −0.05 eV at 0. In that cell they and the perfect crystal were last relaxed with four k-points in place of one, which by itself changed their energies by up to 0.05 eV. The results include those changes, while the structures are the first cell's. Any other charge takes the change of the nearest one that was repeated. Counting from the valence-band top, the first cell alone gave no level in the gap.", "The defect is neutral at every Fermi level, with no level in the gap.", "At a charge of 0, it has 6 Te at 2.63 to 3.21 Å, where Sb had 6 Te at 3.00 to 3.17 Å.", "The chemical potentials rest on energies at 0 K in r²SCAN+rVV10, by our DFT code, of the elements, the host and any competing phases, each relaxed within its symmetry and searched for lower magnetic states in small cells. Those phases were picked from lists of known and predicted crystals by earlier calculations and learned potentials' estimates, so one may have been missed. Unmeasured cells that seem to be only the host with a little of the guest weren't counted."], "on HSE06": ["Our DFT code then relaxed the perfect cell and two of the defect's structures in HSE06, on the same lattice but without dispersion forces. The perfect cell's atoms moved by up to 0.03 Å, which gained 0.04 eV, and the defect's structures were given the same moves beforehand. The valence-band top and the gap of 0.47 eV are HSE06's by our DFT code for the crystal's own cell, whose atoms were relaxed likewise, but on a k-mesh and with its symmetry kept. That widened the gap by 0.04 eV.", "At each structure's end our DFT code searched for a lower electronic state, with the net spin free. The atoms were held in that search, so it can miss a state that is lower only once they have moved. For the states that count it found none more than 0.03 eV lower.", "At a charge of 0 the defect was also relaxed from the structure and spin that it has in DD-RSH-CAM, which gave no clearly lower state that it holds tightly.", "With r²SCAN+rVV10, VASP also relaxed the states that are stable or nearly so in a larger supercell, of 95 atoms whose images lie 14.9 Å apart, and corrected them likewise. That changed their energies by −0.05 eV at 0. In that cell they and the perfect crystal were last relaxed with four k-points in place of one, which by itself changed their energies by up to 0.05 eV. HSE06 wasn't run in that cell, and its energies at those charges are given the same changes. Any other charge takes the change of the nearest one that was repeated.", "The defect is neutral at every Fermi level, with no level found in the gap. No positive state was found to be stable in the gap. No negative state was found to be stable in the gap.", "Counting from the valence-band top, the study from r²SCAN+rVV10's energies, in HSE06's gap of 0.43 eV on r²SCAN's structure, has no level in the gap.", "At a charge of 0, it has 3 Te at 2.56 Å, where Sb had 6 Te at 2.99 to 3.16 Å (of which 3 Te are now 3.38 to 3.43 Å away), and lies 0.4 Å off the site.", "The defect's own relaxation in HSE06 gained 0.09 eV at 0."], "on DD-RSH-CAM": ["Our DFT code then relaxed the perfect cell and two of the defect's structures in DD-RSH-CAM, on the same lattice but without dispersion forces. The perfect cell's atoms moved by up to 0.01 Å, which gained 0.00 eV, and the defect's structures were given the same moves beforehand. The valence-band top and the gap of 0.28 eV are DD-RSH-CAM's by our DFT code for the crystal's own cell, whose atoms were relaxed likewise, but on a k-mesh and with its symmetry kept. That hardly changed the gap. DD-RSH-CAM's share of exact exchange falls from 100% at short range to 3% at long range, which is the inverse of the crystal's electronic permittivity, and is half way between at 0.4 Å.", "At each structure's end our DFT code searched for a lower electronic state, with the net spin free. The atoms were held in that search, so it can miss a state that is lower only once they have moved. For the states that count it found none more than 0.03 eV lower.", "At a charge of 0 the defect was also relaxed from the structure and spin that it has in HSE06, which gave no clearly lower state that it holds tightly.", "With r²SCAN+rVV10, VASP also relaxed the states that are stable or nearly so in a larger supercell, of 95 atoms whose images lie 14.9 Å apart, and corrected them likewise. That changed their energies by −0.05 eV at 0. In that cell they and the perfect crystal were last relaxed with four k-points in place of one, which by itself changed their energies by up to 0.05 eV. DD-RSH-CAM wasn't run in that cell, and its energies at those charges are given the same changes. Any other charge takes the change of the nearest one that was repeated.", "The defect is neutral at every Fermi level, with no level found in the gap. No positive state was found to be stable in the gap. No negative state was found to be stable in the gap.", "Counting from the valence-band top, the study from r²SCAN+rVV10's energies, in HSE06's gap of 0.4 eV, has no level in the gap.", "At a charge of 0, it has 6 Te at 2.60 to 3.23 Å, where Sb had 6 Te at 2.99 to 3.17 Å.", "The defect's own relaxation in DD-RSH-CAM gained 0.02 eV at 0."]}, "run_times": ["HSE06 single point, with a search for lower states, in our DFT code (50 atoms): 193 s on 8 vCPUs (AMD EPYC).", "HSE06 relaxation, with a search for lower states, in our DFT code, 3 runs (50 atoms): 161 to 760 s each on 8 vCPUs (AMD EPYC, Intel Xeon).", "HSE06 band edges of the host in our DFT code (5 atoms): 8 s on 16 vCPUs (AMD EPYC).", "HSE06 relaxation of the host's own cell in our DFT code (5 atoms): 22 s on 8 vCPUs (Intel Xeon).", "HSE06 band edges of the host in our DFT code (5 atoms): 18 s on 8 vCPUs (Intel Xeon).", "DD-RSH-CAM single point, with a search for lower states, in our DFT code (50 atoms): 222 s on 8 vCPUs (AMD EPYC).", "DD-RSH-CAM relaxation, with a search for lower states, in our DFT code, 3 runs (50 atoms): 157 to 605 s each on 8 vCPUs (AMD EPYC, Intel Xeon).", "DD-RSH-CAM band edges of the host in our DFT code (5 atoms): 7 s on 16 vCPUs (AMD EPYC).", "DD-RSH-CAM relaxation of the host's own cell in our DFT code (5 atoms): 43 s on 8 vCPUs (Intel Xeon).", "DD-RSH-CAM band edges of the host in our DFT code (5 atoms): 16 s on 8 vCPUs (AMD EPYC).", "HSE06 single point of a reference in our DFT code, 2 runs (2 to 4 atoms): 9 to 18 s each on 8 vCPUs (AMD EPYC).", "r²SCAN+rVV10 single point, with a search for lower states, in our DFT code, 2 runs (50 atoms): 55 to 93 s each on 8 vCPUs (Intel Xeon).", "r²SCAN+rVV10 single point of a reference in our DFT code, 2 runs (2 to 4 atoms): 4 to 5 s each on 8 vCPUs (AMD EPYC, Intel Xeon)."]}